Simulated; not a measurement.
{"formula": "KYPdCl6", "space_group": "P312", "property": "magnetic ground state among collinear orders", "method": {"name": "r²SCAN+rVV10", "program": "dft", "known_error": "On insulators without a U in our tests, it told rightly whether a magnet has a net moment or is an antiferromagnet in 124 of 135, missed measured ordered moments by 0.4 μB on average, and gave an order to 9 of 22 that really have none. Its competing phases and elements may have used any of our builds. Put on one zero, their energies agreed within 0.13 meV per atom in nine of ten, but about one magnetic run in fifty ended in another state."}, "notes": ["The moments are spins alone, and a site's is that within a sphere whose radius is about 0.4 of its atom's shortest bond.", "Without a U, the gap in r²SCAN+rVV10 of a compound with moments on an open d shell can be several times too narrow."], "caution": "Some of these results are doubtful; see the notes after them.", "structure": {"cell": {"a": 6.639, "c": 6.758}, "sites": [["K", "1a", 0, 0, 0], ["Y", "1d", "1/3", "2/3", 0.5], ["Pd", "1f", "2/3", "1/3", 0.5], ["Cl", "6l", 0.3709, 0.0125, 0.2801]], "relaxed_in": "r²SCAN+rVV10", "starting_structure": "a calculated one from the Alexandria database"}, "values": {"magnetic_order": "antiferromagnetic", "kind_of_order_is_decided_in_this_method": true, "net_moment_μB_per_formula_unit": 0.0, "site_moments_μB": {"Pd": [1.26, -1.26], "Cl": [0.1, -0.1]}, "list_of_orders": [{"order": "the ground state's order (spins opposed in none of the Pd–Pd pairs at 6.64 Å and all at 6.76 Å)", "energy_meV_per_magnetic_atom": -1.0}, {"order": "spins opposed in 2/3 of the Pd–Pd pairs at 6.64 Å and none at 6.76 Å", "energy_meV_per_magnetic_atom": -0.5}, {"order": "spins opposed in 2/3 of the Pd–Pd pairs at 6.64 Å and all at 6.76 Å", "energy_meV_per_magnetic_atom": -0.2}, {"order": "parallel spins", "energy_meV_per_magnetic_atom": 0}]}, "ground_state": {"method": "r²SCAN+rVV10", "program": "dft", "energy_above_hull_meV_per_atom": 66}, "notes_on_the_results": {"notes": ["By their coarse meshes of k-points, the list's energies can be several meV off.", "Spins are parallel out to 6.64 Å, and opposed in all of the Pd–Pd pairs at 6.76 Å and in all at 9.47 Å. The spins form alternating (001) layers, 6.8 Å apart. With its spins parallel, the net moment is 2.00 μB per formula unit, which counts the spin outside the spheres too.", "This is the lowest state found from five collinear starts. The list's distances and energies, per Pd, are from rougher runs with fewer k-points, on the structure relaxed from parallel spins. With the full k-points, and relaxed only where that promised a gain, this state lies 1.0 meV per Pd below parallel spins. Relaxing this order promised next to no gain, so its structure is the one to which the parallel start relaxed. The list leaves out the state without moments, which lies at +801."]}}